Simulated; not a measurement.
{"title": "Selective deposition: the packing of a layer of IiPr [1,3-diisopropylimidazol-2-ylidene] on bare Mo(110)", "series": [{"series": "Selective deposition: a layer of IiPr [1,3-diisopropylimidazol-2-ylidene] on each surface", "what_changes": "the surface"}, {"series": "Selective deposition: a layer of each inhibitor on bare Mo(110)", "what_changes": "the inhibitor"}], "layer": "a layer of C₉H₁₅N₂ from IiPr, held by C–Mo and N–Mo bonds", "equation": "IiPr → C₉H₁₅N₂* + ½ H₂", "notation": "A star marks what is bound to the surface.", "method": {"slab": "The slab was cut from the bulk crystal, with 4 atomic layers. The lowest 2 are held at the bulk's places. Its pattern was then repeated in a wider cell. For this record DFT relaxed all but the 44 held atoms of the slab's 88 (Mo₈₈), in a periodic cell of 12.96 by 13.34 Å at 117° (1.54 nm²) that is 27.5 Å high.", "dft": "Plane-wave PAW DFT, with a cutoff of 510 eV (around which the plane waves fade out), a 2×2 mesh of k-points shifted from Γ by 0.5 and 0.5 of a step, Gaussian smearing of 0.2 eV and a dipole correction. Each gas is one molecule in a box, at the same cutoff. Structures were converged on r²SCAN+rVV10's own forces, nearly always to 0.04 eV/Å, and to 0.1 unless a doubt says otherwise, by our optimiser, in which a learned potential only chooses the next point. Each energy is then a single point with a search for lower electronic states, magnetic ones included. The values in optB88-vdW, rev-vdW-DF2 and RPBE are such single points on r²SCAN+rVV10's structures, and not those methods' own minima or saddles. RPBE has no dispersion term, so can put a state that dispersion binds, as it does a large adsorbed molecule, far too high.", "form": "Its form is the product of a first reaction on the clean face: scission of one of its C–H bonds. Our rule on r²SCAN+rVV10's rates picked it as the likeliest to last, of the forms that were calculated. The hydrogen that it leaves on the face is taken to go as H₂, with no barrier calculated. The fragment may well go on to lose more, which this layer leaves out.", "search": "Molecules were added one at a time, from 405 starts in all, which the potential PET-MAD (PET-MAD-S 1.6, learned from r²SCAN without spin), with D3(BJ) added, relaxed and ranked. The molecules could change their sites, and evenly spaced starts were tried too. The best were also annealed from 450 K with a second learned potential. At each listed coverage DFT took a few steps from the best few of each search, and relaxed the lowest. A lower packing may exist.", "lower_forms": "In r²SCAN+rVV10, the search for a precursor's reactions on this layer found the cell with 3 molecules 0.52 eV lower and the layer with a hole 0.39 eV lower. DFT relaxed each such form, in which molecules or protons have moved. The energies below are the lowest forms', but the structures, their other properties and the run times are the first search's. RPBE wasn't run on all those forms, so some energies lack it."}, "known_errors": ["This method's transition states missed our check against measurements: r²SCAN+rVV10 put 18 of 19, mostly of small molecules on silicon and metals, lower against the gas than experiments do, and was off by 0.38 eV on average (76% of their mean size, or 3.7 decades in a rate at 250 °C), and rev-vdW-DF2 by 0.30 eV (59%). A second check judged r²SCAN+rVV10's mean errors by pass marks that we fixed beforehand. Its measurements are mostly of small molecules, and its desorptions mostly of weakly bound ones, near 200 K. The 55 free-energy barriers to desorption from metals were 22% off, mostly too high, which passes, but is no better than guessing one value for all (rev-vdW-DF2 was 30% off, mostly too low, and misses). Without Au and Ag r²SCAN+rVV10's error is 32%, which would miss. The 31 on bare oxides and graphite were 18% off, which passes (rev-vdW-DF2 was 29% off, and misses). The 20 prefactors of desorption were 1.5 decades off, mostly too high, which only just passes, but is no better than guessing one value for all. The 16 free-energy barriers to a first reaction on metals were 26% off, mostly too low, which misses (rev-vdW-DF2 was 26% off, mostly too low, and misses). The 14 free-energy barriers to a layer's decomposition on metals were 51% off, mostly too high, which misses, and is no better than guessing one value for all (rev-vdW-DF2 was 50% off, and misses). The worst was four times too high, in a perfect layer that left its fragments no free site, and 3 more layers gave no value. The 10 chances that a precursor reacts at a collision were 4.2 decades off, too high in 8, which misses, and is no better than guessing one value for all (rev-vdW-DF2 was 4.0 decades off, too high in 8, and misses). About half of those references are our estimates from the dose that saturates a face, whereas the calculation is for its best site. The 12 chances that H₂ or CH₄ reacts at a collision with a metal were 1.6 decades off, too high in 12, which passes (rev-vdW-DF2 was 1.0 decades off, too high in 10, and passes). The 43 full layers' densities were 27% off, which misses. On metals the outcome was right for 42 of 43 molecules that react on heating, and 18 of 27 that leave whole, which misses. Another 5 of its slowest cases hadn't ended. No rate was checked for a precursor of Mo, Ru or Hf, on a native oxide, or for any precursor on a layer.", "Of 30 random early layers that were searched again, twice as hard and from another seed, 28 (nine on conductors) were compared in r²SCAN+rVV10, as the other two had since been given another form. The full layer's count changed in 10 (36%), by one molecule in seven and by two in three, so its density is rough. At the same coverage the mean energy of adding moved by 0.05 eV on average (4% of its mean size), either way. The first molecule's moved by over 0.1 eV in five, and by 0.69 eV (32%) at most.", "Every molecule takes one form, that of the first on the clean face, and counts only if it lies about as close to the face as that. Later reactions, such as further bonds to the face or cross-links, are left out, as are the barriers to adding each molecule. The cell holds a whole number of molecules, so the density comes in steps of 0.65 per nm². A real layer has disorder and gaps that so small a cell can't show.", "Energies are electronic ones, extrapolated to no smearing, with no zero-point, thermal or entropy terms and no spin–orbit coupling. They hold for this slab and coverage, and the slab's size wasn't varied for this case.", "These are calculated steps on ideal slabs, and no forecast of whether or where a film grows, even where the methods agree. A rule that we built on such steps called 22 of 50 published cases of selective deposition rightly (44%), where always saying “no selectivity” gets 25."], "doubts": ["Some of these results are doubtful; see the notes after them."], "coverages": {"about": "An energy of adding is the equation's, for each molecule that was added since the row before, and is negative where that is favourable. Heights are those of each molecule's top atom above the clean face's four highest heavy atoms. The hidden share and the widest opening (a circle's diameter) are of the molecules' van der Waals spheres, seen from straight above. The spacing is the mean distance to the nearest molecule's foot. Charges are Bader's, for each molecule's largest fragment. All but the energies are r²SCAN+rVV10's.", "in_order": [{"molecules": 0, "per_nm2": 0.0, "dipole_e_Å": 0.1, "work_function_eV": 4.76}, {"molecules": 1, "per_nm2": 0.7, "energy_of_adding_eV": {"r²SCAN+rVV10": -3.7, "rev-vdW-DF2": -3.42, "optB88-vdW": -3.27, "RPBE": -0.87}, "bonds_to_the_face": {"C–Mo": {"for_each_molecule": 8.0, "mean_Å": 2.37}, "N–Mo": {"for_each_molecule": 2.0, "mean_Å": 2.12}}, "heights_Å": [4.6], "spacing_Å": 13.0, "hidden_share": 0.36, "widest_opening_Å": 7.0, "charge_e": -1.59, "dipole_e_Å": 1.05, "work_function_eV": 3.64}, {"molecules": 2, "per_nm2": 1.3, "bonds_to_the_face": {"C–Mo": {"for_each_molecule": 8.0, "mean_Å": 2.37}, "N–Mo": {"for_each_molecule": 2.0, "mean_Å": 2.13}}, "heights_Å": [4.6, 5.5], "spacing_Å": 6.9, "hidden_share": 0.69, "widest_opening_Å": 3.6, "charge_e": -1.69, "dipole_e_Å": 1.66, "work_function_eV": 2.91}, {"molecules": 3, "per_nm2": 2.0, "is": "the full layer", "energy_of_adding": "In r²SCAN+rVV10 it's -1.81 eV between the first search's packings, and -2.33 between the lowest forms found. What lowered one of the two cells may lower the other too, so it probably lies between those.", "bonds_to_the_face": {"C–Mo": {"for_each_molecule": 8.7, "mean_Å": 2.4}, "N–Mo": {"for_each_molecule": 2.0, "mean_Å": 2.11}}, "heights_Å": [4.9, 5.5, 5.5], "spacing_Å": 6.7, "hidden_share": 0.93, "widest_opening_Å": 1.4, "charge_e": -1.79, "dipole_e_Å": 1.86, "work_function_eV": 2.65}, {"molecules": 4, "per_nm2": 2.6, "is": "one more than the full layer", "energy_of_adding": "In r²SCAN+rVV10 it's +0.93 eV between the first search's packings, and +1.46 between the lowest forms found. What lowered one of the two cells may lower the other too, so it probably lies between those.", "bonds_to_the_face": {"C–Mo": {"for_each_molecule": 6.5, "mean_Å": 2.38}, "N–Mo": {"for_each_molecule": 1.5, "mean_Å": 2.19}}, "heights_Å": [5.5, 5.5, 5.7, 10.1], "spacing_Å": 4.9, "hidden_share": 0.98, "widest_opening_Å": 1.5, "charge_e": -1.43, "dipole_e_Å": 1.87, "work_function_eV": 2.64}]}, "full_layer": {"criterion": "By our own criterion the layer is full once further molecules would each gain over 2.0 eV less than the first, on average. That is, roughly and within bounds of our own, how much more weakly a molecule could bind and still be taken up and stay at 200 °C.", "molecules": 3, "per_nm2": 2.0, "count_by_each_method_among_the_listed_coverages": {"r²SCAN+rVV10": 3, "rev-vdW-DF2": 3, "optB88-vdW": 3}}, "values": [{"quantity": "the energy of adding the first molecule", "eV": {"r²SCAN+rVV10": -3.7, "rev-vdW-DF2": -3.42, "optB88-vdW": -3.27, "RPBE": -0.87}, "agreement": "The slab's 3 methods with dispersion agree on the sign, and span 0.43 eV, or 12% of r²SCAN+rVV10's value. RPBE, without dispersion, has the same sign as r²SCAN+rVV10."}, {"quantity": "the mean energy of adding a molecule, up to the full layer", "eV": {"r²SCAN+rVV10": -3.12, "rev-vdW-DF2": -2.84, "optB88-vdW": -2.75}, "agreement": "The slab's 3 methods with dispersion agree on the sign, and span 0.37 eV, or 12% of r²SCAN+rVV10's value."}], "notes": ["On a 3×3 mesh of k-points, r²SCAN+rVV10 moves the first molecule's energy by +0.00 eV (0%).", "On a 3×3 mesh of k-points, r²SCAN+rVV10 moves the full layer's mean energy by +0.00 eV (0%).", "optB88-vdW's values are less sure, since the program warned of the cell with 4 molecules (density in vacuum).", "rev-vdW-DF2's values are less sure, since the program warned of the cell with 4 molecules (density in vacuum).", "RPBE's values are less sure, since the program warned of the cell with 4 molecules (density in vacuum)."], "structure": {"about": "The full layer as r²SCAN+rVV10 relaxed it, in Å, without the hydrogens on carbon. The vacuum lies along +z.", "cell_in_the_plane": [[12.96, 0.0], [-6.1, 11.86]], "molecules": ["C 5.35 11.11 16.53; C 5.77 12.10 15.46; C 4.58 12.51 14.58; N 6.94 11.59 14.68; C 7.22 10.22 14.28; N 8.58 9.95 14.77; C 8.78 9.09 16.00; C 9.21 9.91 17.22; C 7.51 8.33 16.35; C 9.26 11.24 14.71; C 8.22 12.27 14.71", "C 5.41 3.05 16.97; C 5.14 2.89 15.48; C 5.16 1.45 15.00; N 6.08 3.67 14.64; C 7.41 3.15 14.29; N 8.31 4.21 14.73; C 9.37 4.00 15.77; C 9.66 5.28 16.54; C 9.01 2.88 16.73; C 7.59 5.47 14.58; C 6.13 5.14 14.65", "C -0.45 9.70 15.73; C 1.00 9.33 15.51; C 1.80 10.50 14.94; N 1.15 8.14 14.62; C 0.14 7.15 14.30; N 0.74 5.87 14.74; C 0.16 5.25 15.95; C 0.68 3.84 16.16; C 0.36 6.13 17.17; C 2.21 6.03 14.65; C 2.47 7.51 14.53"], "atoms_of_the_face_that_they_are_bonded_to": "Mo 6.12 6.40 12.69; Mo 4.13 11.36 12.68; Mo 3.84 8.60 12.61; Mo 3.32 5.99 12.64; Mo 7.88 1.68 12.70; Mo 1.53 10.84 12.71; Mo 1.13 8.19 12.54; Mo 0.76 5.33 12.70; Mo 5.61 3.78 12.60; Mo 5.27 1.10 12.78; Mo -1.46 7.46 12.74; Mo 2.66 0.53 12.72; Mo -3.82 9.66 12.71; Mo 8.49 4.30 12.62; Mo 0.05 -0.01 12.59; Mo 6.36 9.09 12.70; Mo 10.74 2.12 12.60"}, "notes_on_the_results": {"doubts": ["The program warned of the cell with 4 molecules (density in vacuum)."]}, "run_times": ["search for a layer's packing with the learned potential PET-MAD and D3(BJ), 4 runs (114 to 192 atoms): 321 to 1,074 s each on 32 vCPUs (AMD EPYC).", "r²SCAN+rVV10 relaxation, with the learned potential PET-MAD choosing the steps, 3 runs (88 to 140 atoms): 139 to 1,283 s each on 16 vCPUs (AMD EPYC, Intel Xeon).", "r²SCAN+rVV10 single point, with a search for lower electronic states, 7 runs (88 to 192 atoms): 1,483 to 5,752 s each on 16 vCPUs (AMD EPYC, Intel Xeon).", "anneals by molecular dynamics, and relaxations with a learned potential, and not DFT, 4 runs (114 to 192 atoms): 132 to 178 s each on one shared H100.", "r²SCAN+rVV10 start of a relaxation, with the learned potential PET-MAD choosing the steps, 20 runs (114 to 192 atoms): 139 to 1,753 s each on 16 vCPUs (AMD EPYC, Intel Xeon).", "r²SCAN+rVV10 relaxation of a molecule in the DFT code, with the learned potential PET-MAD choosing the steps, 2 runs (2 to 27 atoms): 13 to 125 s each on 8 vCPUs (AMD EPYC, Intel Xeon).", "r²SCAN+rVV10 single point of a molecule in the DFT code, with a search for lower electronic states, 2 runs (2 to 27 atoms): 14 to 37 s each on 8 vCPUs (AMD EPYC).", "search for a layer's weakest molecule with the learned potential PET-MAD and D3(BJ) (166 atoms): 87 s on 16 vCPUs (Intel Xeon).", "rev-vdW-DF2 single point, with a search for lower electronic states, 6 runs (88 to 192 atoms): 459 to 1,434 s each on 16 vCPUs (AMD EPYC, Intel Xeon).", "optB88-vdW single point, with a search for lower electronic states, 6 runs (88 to 192 atoms): 466 to 864 s each on 16 vCPUs (AMD EPYC, Intel Xeon).", "RPBE single point, with a search for lower electronic states, 6 runs (88 to 192 atoms): 549 to 879 s each on 16 vCPUs (AMD EPYC, Intel Xeon).", "rev-vdW-DF2 single point of a molecule in the DFT code, with a search for lower electronic states, 2 runs (2 to 27 atoms): 14 to 63 s each on 8 vCPUs (AMD EPYC, Intel Xeon).", "optB88-vdW single point of a molecule in the DFT code, with a search for lower electronic states, 2 runs (2 to 27 atoms): 14 to 62 s each on 8 vCPUs (AMD EPYC, Intel Xeon).", "RPBE single point of a molecule in the DFT code, with a search for lower electronic states, 2 runs (2 to 27 atoms): 7 to 38 s each on 8 vCPUs (AMD EPYC, Intel Xeon).", "r²SCAN+rVV10 single point, with a search for lower electronic states, 3 runs (88 to 166 atoms): 748 to 865 s each on 32 vCPUs (AMD EPYC)."]}